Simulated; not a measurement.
{"formula": "AlB12C2", "space_group": "Cm", "property": "dielectric response", "method": {"name": "r²SCAN finite displacements for the vibrations and the Born charges, by forces and Berry phases, and HSE06 perturbation theory for the electronic permittivity, at 0 K, in its magnetic order", "program": "dft", "known_error": "In our tests of this method on magnetic insulators in which HSE06 gave a value, most of them with a U, the electronic permittivity was typically 5% from the measured one (12 crystals, whose mean errors reached 10%), and the static one typically 7% (15, many measured at room temperature, whose mean errors reached 21%)."}, "notes": ["Perturbation theory here doesn't take r²SCAN with spin, so the electronic permittivity is HSE06's, on the same structure.", "The indices and the reflectance, at normal incidence, hold well below the gap and above the vibrations, and the polarisability is by Clausius and Mossotti's relation. A single permittivity is a mean over directions, and the single index and the reflectance follow from the mean electronic permittivity. The principal indices are listed lowest first, and the birefringence is their spread.", "Tensors have x along a and y in the plane of a and b, and a Born tensor is that of the atom at its site's listed position, with a row for each direction of the field. An element's sites are numbered in the structure's order.", "The listed frequencies are harmonic, at Γ and transverse, with each degenerate set given once. Stability away from Γ wasn't calculated.", "The static permittivity is for a cell that keeps its shape, so it leaves out any part from a piezoelectric strain.", "The remaining notes are on the crystal's structure and ground state.", "r²SCAN can choose the wrong magnetic order, or give one to a crystal that really has none."], "caution": "Some of these results are doubtful; see the notes after them.", "structure": {"cell": {"a": 9.069, "b": 5.619, "c": 5.238, "beta": 120.59}, "sites": [["Al", "2a", 0, 0, 0], ["B", "2a", 0.2217, 0, 0.9607], ["B", "2a", 0.4064, 0, 0.6266], ["B", "2a", 0.4152, 0, 0.9626], ["B", "2a", 0.6026, 0, 0.6141], ["B", "4b", 0.0729, 0.3374, 0.2889], ["B", "4b", 0.2487, 0.1628, 0.3082], ["B", "4b", 0.3444, 0.2561, 0.0981], ["B", "4b", 0.47, 0.2593, 0.4977], ["C", "2a", 0.0351, 0, 0.6713], ["C", "2a", 0.7712, 0, 0.9207]], "relaxed_in": "r²SCAN", "starting_structure": "a guess, made by putting other elements into another crystal's structure, and relaxing or resizing it with learned potentials"}, "values": {"static_permittivity": 15.2, "electronic_permittivity": 12.2, "ionic_permittivity": 2.94, "refractive_index": 3.5, "principal_refractive_indices": [3.231, 3.295, 3.928], "birefringence": 0.697, "reflectance_below_the_gap": 0.308, "electronic_polarisability_Å3_per_formula_unit": 21.7, "static_permittivity_tensor": [[17.5, 0, -1.4], [0, 15.8, 0], [-1.4, 0, 12.2]], "electronic_permittivity_tensor": [[15.1, 0, -1.3], [0, 10.9, 0], [-1.3, 0, 10.8]], "born_charges_e": [{"site": "Al", "mean": 2.65, "tensor": [[2.19, 0, 0.79], [0, 3.53, 0], [0.69, 0, 2.23]]}, {"site": "B1", "mean": 0.02, "tensor": [[-0.15, 0, 2.16], [0, -0.09, 0], [0.57, 0, 0.32]]}, {"site": "B2", "mean": -0.26, "tensor": [[-0.31, 0, 0.1], [0, -0.46, 0], [-0.23, 0, -0.02]]}, {"site": "B3", "mean": -0.18, "tensor": [[-0.08, 0, -0.2], [0, -0.45, 0], [-0.27, 0, -0.01]]}, {"site": "B4", "mean": 0.1, "tensor": [[0.27, 0, 1.01], [0, -0.16, 0], [0.16, 0, 0.19]]}, {"site": "B5", "mean": -0.28, "tensor": [[-0.1, -0.14, -0.03], [-0.27, -0.37, -0.21], [-0.08, -0.05, -0.38]]}, {"site": "B6", "mean": -0.29, "tensor": [[-0.22, -0.31, -0.27], [-0.2, -0.29, -0.19], [-0.09, -0.05, -0.34]]}, {"site": "B7", "mean": -0.47, "tensor": [[-1.3, 0.61, 0.06], [-0.38, 0.08, -0.17], [0.43, -0.55, -0.18]]}, {"site": "B8", "mean": 0.47, "tensor": [[-0.2, -0.77, -0.42], [0.29, 1.04, 0.63], [0.32, 1.12, 0.58]]}, {"site": "C1", "mean": -1.39, "tensor": [[-0.24, 0, -2.41], [0, -2.45, 0], [-0.79, 0, -1.48]]}, {"site": "C2", "mean": 0.19, "tensor": [[1.98, 0, -0.14], [0, -0.83, 0], [-1.3, 0, -0.59]]}], "infrared_active_frequencies_cm-1": [209, 273, 413, 468, 479, 488, 498, 509, 525, 556, 558, 580, 606, 609, 650, 669, 678, 692, 701, 709, 711, 726, 734, 755, 762, 780, 784, 790, 812, 839, 849, 865, 890, 913, 934, 965, 1039, 1052, 1066, 1111, 1138, 1184], "permittivity_that_each_adds": [1.5, 0.32, 0.33, 0.04, 0.0, 0.0, 0.02, 0.01, 0.0, 0.09, 0.01, 0.0, 0.01, 0.05, 0.0, 0.0, 0.04, 0.01, 0.01, 0.02, 0.03, 0.1, 0.01, 0.0, 0.01, 0.0, 0.01, 0.0, 0.01, 0.0, 0.0, 0.08, 0.0, 0.0, 0.0, 0.02, 0.01, 0.01, 0.01, 0.08, 0.08, 0.01], "other_optical_frequencies_cm-1": [], "highest_polar_longitudinal_frequency_cm-1": 1185}, "ground_state": {"method": "r²SCAN", "program": "dft", "energy_above_hull_meV_per_atom": 0, "magnetic_order": "antiferromagnetic"}, "notes_on_the_results": {"notes": ["Of the 2.94 that the ions add to the mean permittivity, 1.50 comes from the vibration at 209 cm⁻¹ (kinetic energy 80% Al and 16% B), 0.33 from that at 413 cm⁻¹ (40% B, 36% Al and 24% C) and 0.32 from that at 273 cm⁻¹ (70% Al, 17% B and 14% C). The polar vibrations' mean frequency, weighted by what each adds and taken over inverse squares, is 265 cm⁻¹.", "The lowest optical vibration's kinetic energy is 80% Al and 16% B, and the highest one's 54% C and 45% B.", "Where the gap without exact exchange is narrow or closed, as it is here, HSE06's electronic permittivity can be far off.", "Whether it has a gap depends on its magnetic state, since it is a metal in at least one other that was tried.", "A comparison in PBEsol, on the crystal relaxed again, gave no result. In PBEsol the crystal has no gap, so it screens a steady field completely. That relaxation, and any run in PBEsol with phonons or Berry phases, count in this record's times, but not in its values.", "The remaining notes are on the crystal's structure and ground state.", "In r²SCAN, a gap as narrow as this crystal's is often half the real one, or less."]}, "run_times": {"this_property": ["r²SCAN finite-difference Γ-point phonons with their ground state (30 atoms, 192 k-points, spin-polarised): 13 min on 16 vCPUs (Intel Xeon).", "r²SCAN single point with Berry-phase polarisation, 53 runs (30 atoms, 7×7×7 k-mesh, spin-polarised): 22 to 74 s each on 16 vCPUs (Intel Xeon), summing to 40 min.", "HSE06 single point (30 atoms, 48 k-points, spin-polarised): 48 s on 16 vCPUs (Intel Xeon).", "HSE06 DFPT permittivity and Born charges with their ground state (30 atoms, 48 k-points, 480-point k-mesh for the field's response in a reduced basis, 600-point k-mesh for the sum of the electric susceptibility, 18-point k-mesh for the exact exchange in that response, spin-polarised): 41 min on 32 vCPUs (Intel Xeon).", "PBEsol single point (30 atoms, 48 k-points, spin-polarised): 16 s on 4 vCPUs (AMD EPYC).", "PBEsol single point (30 atoms, 405 k-points, spin-polarised): 40 s on 16 vCPUs (AMD EPYC).", "PBEsol relaxation (30 atoms, 192 k-points, spin-polarised, 6 steps): 25 s on 16 vCPUs (AMD EPYC).", "PBEsol single point with band energies (30 atoms, 405 k-points, bands at 287 k-points, spin-polarised): 44 s on 16 vCPUs (AMD EPYC).", "Together these used 37 vCPU-hours."]}}